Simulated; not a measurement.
{"formula": "Ba2La2MgTi3O12", "space_group": "R-3m", "property": "Bader charges", "method": {"name": "r²SCAN, with Bader's analysis of the density", "program": "our DFT code", "known_error": "In our tests on over 100 crystals, our DFT code's and VASP's mean charges of an element differed by 0.01 e in the median, and by about 0.3 e at most, in perchlorates, where our DFT code's match a calculation with all the electrons."}, "notes": ["A Bader charge is not an oxidation state: in a salt it's usually smaller, and in an alloy it also counts how the atoms share the space.", "Our own script averages the atoms' charges, and gives any maximum of the density on a bond between two like atoms of a non-metal or metalloid to those atoms.", "The remaining notes are on the crystal's structure and ground state.", "The gap in r²SCAN is typically 20 to 30% too narrow, by our tests."], "structure": {"cell": {"a": 5.631, "c": 27.176}, "sites": [["Ba", "6c", 0, 0, 0.1244], ["La", "6c", 0, 0, 0.3739], ["Mg", "3a", 0, 0, 0], ["Ti", "3b", 0, 0, 0.5], ["Ti", "6c", 0, 0, 0.2526], ["O", "18h", 0.158, 0.842, 0.7068], ["O", "18h", 0.1618, 0.8382, 0.4565]], "relaxed_in": "r²SCAN", "starting_structure": "a calculated one from the Materials Project"}, "values": {"mean_charges_e": {"Ba": 1.57, "La": 2.18, "Mg": 1.75, "Ti": 2.32, "O": -1.35}, "mean_basin_volumes_Å3": {"Ba": 20.4, "La": 18.0, "Mg": 4.2, "Ti": 6.7, "O": 12.3}}, "ground_state": {"method": "r²SCAN", "program": "our DFT code", "energy_above_hull_meV_per_atom": 23, "magnetic_order": "none"}, "notes_on_the_results": {"notes": ["The remaining notes are on the crystal's structure and ground state.", "Another structure of this formula, one from the Materials Project in space group P-1, lies 14 meV per atom below the crystal."]}, "run_times": {"this_property": ["Our DFT code, r²SCAN single point with Bader charges (20 atoms, 196 k-points): 13 s on 4 vCPUs (AMD EPYC)."]}}